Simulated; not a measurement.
{"material": "amorphous Ho₀.₉Ta₀.₁O₁.₆ on 4H-SiC", "family": "amorphous insulators on GaN and silicon carbide", "design": {"channel": "4H-SiC", "host": "Ho", "guest": "Ta", "share": 0.1, "nitrogen": 0}, "what": "one periodic stack of partly crystallised Ho₀.₉Ta₀.₁O₁.₆ and 4H-SiC(0001), with two interfaces", "formula": "Ho31Ta3C120H24O66Si120", "method": "Quenched from the melt with the learned potential PET-MAD, and partly relaxed in r²SCAN (our DFT code) with the channel's inner planes held. The barriers use this stack's line-up, HSE06 edges for the channel, and dielectric-dependent PBE0 edges for the vibrating glass. The channel is two mirrored halves, whose backs are capped with hydrogen and face each other across a gap.", "check_against_measurements": {"summary": "Barriers for holes were compared with 18 photoemission values from three groups, mostly of simple oxides on GaN. A change of insulator within one group's values was 0.63 eV off, against 1.03 eV for predicting no change, but among the metal oxides alone it was hardly better than predicting no change. Barriers for electrons failed the same check (1.6 eV off, no better than no change), and oxynitrides, the interface's own dipole and the other properties are unchecked.", "properties": {"barrier for holes": {"bar": "missed, with an error in a change of 0.63 eV, where 0.5 was allowed and predicting no change gives 1.03", "least_change_taken_as_resolved": "0.65 eV"}}, "failed": {"barrier for electrons": "an error in a change of 1.63 eV, against a bar of 0.50 and 1.60 for predicting no change"}}, "known_limit": "Against 12 measured cases on GaN and SiC, ten of this method's conduction edges were within about 0.8 eV, as often high as low. MgO's was about 3 eV too low, and that of an oxide of Al and Ti 1.5 eV too high. So a change in the barrier for electrons between insulators was no better than predicting none. Where our DFT code holds a lanthanide's 4f shell in the core, it uses pslibrary's PAW files with an added f projector. That projector was set by agreement with VASP, so a repeat in VASP isn't wholly independent.", "caveats": ["The learned potential treated Ho as Y. DFT has Ho with its 4f shell in the core, so the edges leave out any 4f levels.", "By our own rule, a cell is partly crystallised if its cations' strongest Bragg peak is over half a perfect crystal's. Glassy ones have 0.15 to 0.4 of it, and some lie between.", "The hybrid's gaps of these glasses can miss those of real films by about 2 eV either way. Silica's is 9.9 eV against a measured 8.9 (Afanas'ev and Stesmans, 2000), and MgO's barriers on GaN are 2.3 eV for holes and 0.1 for electrons, against a measured 1.2 and 2.8 (Supardan and colleagues, 2019)."], "caution": "Some of these results are doubtful; see the notes after them.", "quench_ps": 13.8, "partly_crystallised": true, "strongest_bragg_peak_of_the_cations": 0.646, "barriers_ev": {"electrons": 0.843, "holes": 1.795}, "r2scan_gap_at_one_k_point_ev": 1.428, "largest_force_left_ev_angstrom": 0.066, "structure_from_learned_potential": {"lattice_angstrom": [[9.228, 5.328, 0.0], [-9.228, 5.328, 0.0], [0.0, 0.0, 45.0]], "sites_fractional": [["Si", 0.0012, 0.5015, 0.6092], ["Si", 0.1702, 0.8362, 0.6097], ["Si", 0.0021, 0.0024, 0.6115], ["Si", 0.1645, 0.3344, 0.6102], ["Si", 0.3335, 0.6676, 0.6062], ["Si", 0.3365, 0.1689, 0.6104], ["Si", 0.4941, 0.4963, 0.6079], ["Si", 0.6681, 0.8324, 0.6094], ["Si", 0.5013, 0.0013, 0.6096], ["Si", 0.6698, 0.3436, 0.6091], ["Si", 0.8437, 0.6715, 0.6096], ["Si", 0.8358, 0.1682, 0.6103], ["C", 0.1672, 0.6691, 0.5945], ["C", 0.3359, 0.0022, 0.5954], ["C", 0.1682, 0.1685, 0.5963], ["C", 0.3305, 0.4996, 0.5943], ["C", 0.503, 0.8358, 0.5949], ["C", 0.4996, 0.334, 0.5943], ["C", 0.6684, 0.6647, 0.5961], ["C", 0.8345, 0.0003, 0.5958], ["C", 0.6683, 0.1706, 0.5963], ["C", 0.8372, 0.5044, 0.5945], ["C", 0.0047, 0.8383, 0.5952], ["C", 0.0, 0.3338, 0.595], ["Si", 0.1667, 0.667, 0.5529], ["Si", 0.3336, 0.0006, 0.5535], ["Si", 0.1666, 0.1667, 0.554], ["Si", 0.3323, 0.4995, 0.5527], ["Si", 0.5005, 0.8338, 0.5529], ["Si", 0.4997, 0.333, 0.553], ["Si", 0.6674, 0.6662, 0.5536], ["Si", 0.8339, 0.0002, 0.5537], ["Si", 0.667, 0.1675, 0.5538], ["Si", 0.8339, 0.5008, 0.5531], ["Si", 0.0009, 0.8345, 0.5535], ["Si", 0.9997, 0.333, 0.5534], ["C", 0.1667, 0.5, 0.5392], ["C", 0.3333, 0.8333, 0.5392], ["C", 0.1667, 1.0, 0.5392], ["C", 0.3333, 0.3333, 0.5392], ["C", 0.5, 0.6667, 0.5392], ["C", 0.5, 0.1667, 0.5392], ["C", 0.6667, 0.5, 0.5392], ["C", 0.8333, 0.8333, 0.5392], ["C", 0.6667, 1.0, 0.5392], ["C", 0.8333, 0.3333, 0.5392], ["C", 0.0, 0.6667, 0.5392], ["C", 0.0, 0.1667, 0.5392], ["Si", 0.1667, 0.5, 0.4971], ["Si", 0.3333, 0.8333, 0.4971], ["Si", 0.1667, 1.0, 0.4971], ["Si", 0.3333, 0.3333, 0.4971], ["Si", 0.5, 0.6667, 0.4971], ["Si", 0.5, 0.1667, 0.4971], ["Si", 0.6667, 0.5, 0.4971], ["Si", 0.8333, 0.8333, 0.4971], ["Si", 0.6667, 1.0, 0.4971], ["Si", 0.8333, 0.3333, 0.4971], ["Si", 0.0, 0.6667, 0.4971], ["Si", 0.0, 0.1667, 0.4971], ["C", 0.1667, 0.6667, 0.4831], ["C", 0.3333, 0.0, 0.4831], ["C", 0.1667, 0.1667, 0.4831], ["C", 0.3333, 0.5, 0.4831], ["C", 0.5, 0.8333, 0.4831], ["C", 0.5, 0.3333, 0.4831], ["C", 0.6667, 0.6667, 0.4831], ["C", 0.8333, 0.0, 0.4831], ["C", 0.6667, 0.1667, 0.4831], ["C", 0.8333, 0.5, 0.4831], ["C", 0.0, 0.8333, 0.4831], ["C", 0.0, 0.3333, 0.4831], ["Si", 0.1667, 0.6667, 0.4411], ["Si", 0.3333, 0.0, 0.4411], ["Si", 0.1667, 0.1667, 0.4411], ["Si", 0.3333, 0.5, 0.4411], ["Si", 0.5, 0.8333, 0.4411], ["Si", 0.5, 0.3333, 0.4411], ["Si", 0.6667, 0.6667, 0.4411], ["Si", 0.8333, 0.0, 0.4411], ["Si", 0.6667, 0.1667, 0.4411], ["Si", 0.8333, 0.5, 0.4411], ["Si", 0.0, 0.8333, 0.4411], ["Si", 0.0, 0.3333, 0.4411], ["C", 1.0, 0.5, 0.4273], ["C", 0.1667, 0.8333, 0.4273], ["C", 0.0, 0.0, 0.4273], ["C", 0.1667, 0.3333, 0.4273], ["C", 0.3333, 0.6667, 0.4273], ["C", 0.3333, 0.1667, 0.4273], ["C", 0.5, 0.5, 0.4273], ["C", 0.6667, 0.8333, 0.4273], ["C", 0.5, 1.0, 0.4273], ["C", 0.6667, 0.3333, 0.4273], ["C", 0.8333, 0.6667, 0.4273], ["C", 0.8333, 0.1667, 0.4273], ["Si", 1.0, 0.5, 0.3852], ["Si", 0.1667, 0.8333, 0.3852], ["Si", 0.0, 0.0, 0.3852], ["Si", 0.1667, 0.3333, 0.3852], ["Si", 0.3333, 0.6667, 0.3852], ["Si", 0.3333, 0.1667, 0.3852], ["Si", 0.5, 0.5, 0.3852], ["Si", 0.6667, 0.8333, 0.3852], ["Si", 0.5, 1.0, 0.3852], ["Si", 0.6667, 0.3333, 0.3852], ["Si", 0.8333, 0.6667, 0.3852], ["Si", 0.8333, 0.1667, 0.3852], ["C", 0.1667, 0.6667, 0.3712], ["C", 0.3333, 0.0, 0.3712], ["C", 0.1667, 0.1667, 0.3712], ["C", 0.3333, 0.5, 0.3712], ["C", 0.5, 0.8333, 0.3712], ["C", 0.5, 0.3333, 0.3712], ["C", 0.6667, 0.6667, 0.3712], ["C", 0.8333, 0.0, 0.3712], ["C", 0.6667, 0.1667, 0.3712], ["C", 0.8333, 0.5, 0.3712], ["C", 0.0, 0.8333, 0.3712], ["C", 0.0, 0.3333, 0.3712], ["H", 0.1667, 0.6667, 0.3474], ["H", 0.3333, 0.0, 0.3474], ["H", 0.1667, 0.1667, 0.3474], ["H", 0.3333, 0.5, 0.3474], ["H", 0.5, 0.8333, 0.3474], ["H", 0.5, 0.3333, 0.3474], ["H", 0.6667, 0.6667, 0.3474], ["H", 0.8333, 0.0, 0.3474], ["H", 0.6667, 0.1667, 0.3474], ["H", 0.8333, 0.5, 0.3474], ["H", 0.0, 0.8333, 0.3474], ["H", 0.0, 0.3333, 0.3474], ["Si", 0.9963, 0.5034, 0.9993], ["Si", 0.1716, 0.8318, 0.9994], ["Si", 0.0044, 0.0074, 0.9995], ["Si", 0.1681, 0.338, 0.0004], ["Si", 0.3372, 0.6652, 0.9992], ["Si", 0.3342, 0.1654, 0.0019], ["Si", 0.4962, 0.4952, 0.0006], ["Si", 0.6713, 0.8383, 0.9991], ["Si", 0.5027, 0.0014, 0.9991], ["Si", 0.6611, 0.331, 0.9999], ["Si", 0.8293, 0.6673, 0.999], ["Si", 0.8394, 0.1736, 0.9984], ["C", 0.1684, 0.6655, 0.0133], ["C", 0.3356, 0.9988, 0.014], ["C", 0.1691, 0.1702, 0.0143], ["C", 0.334, 0.5008, 0.0147], ["C", 0.5024, 0.8354, 0.0129], ["C", 0.4987, 0.3315, 0.0152], ["C", 0.6649, 0.6679, 0.0134], ["C", 0.8366, 0.0045, 0.0132], ["C", 0.6686, 0.1676, 0.013], ["C", 0.8287, 0.5003, 0.0133], ["C", 0.0018, 0.8348, 0.0121], ["C", 0.0011, 0.3382, 0.0137], ["Si", 0.167, 0.6662, 0.0556], ["Si", 0.3339, 0.9994, 0.0561], ["Si", 0.1669, 0.1673, 0.0561], ["Si", 0.3333, 0.5003, 0.0562], ["Si", 0.5005, 0.8338, 0.0555], ["Si", 0.4999, 0.3332, 0.0565], ["Si", 0.6665, 0.6671, 0.0556], ["Si", 0.8338, 0.0009, 0.0555], ["Si", 0.6671, 0.1666, 0.0555], ["Si", 0.8323, 0.5, 0.0556], ["Si", 0.0002, 0.8335, 0.0552], ["Si", 1.0, 0.3342, 0.0557], ["C", 0.1667, 0.5, 0.0698], ["C", 0.3333, 0.8333, 0.0698], ["C", 0.1667, 1.0, 0.0698], ["C", 0.3333, 0.3333, 0.0698], ["C", 0.5, 0.6667, 0.0698], ["C", 0.5, 0.1667, 0.0698], ["C", 0.6667, 0.5, 0.0698], ["C", 0.8333, 0.8333, 0.0698], ["C", 0.6667, 1.0, 0.0698], ["C", 0.8333, 0.3333, 0.0698], ["C", 0.0, 0.6667, 0.0698], ["C", 0.0, 0.1667, 0.0698], ["Si", 0.1667, 0.5, 0.1119], ["Si", 0.3333, 0.8333, 0.1119], ["Si", 0.1667, 1.0, 0.1119], ["Si", 0.3333, 0.3333, 0.1119], ["Si", 0.5, 0.6667, 0.1119], ["Si", 0.5, 0.1667, 0.1119], ["Si", 0.6667, 0.5, 0.1119], ["Si", 0.8333, 0.8333, 0.1119], ["Si", 0.6667, 1.0, 0.1119], ["Si", 0.8333, 0.3333, 0.1119], ["Si", 0.0, 0.6667, 0.1119], ["Si", 0.0, 0.1667, 0.1119], ["C", 0.1667, 0.6667, 0.1259], ["C", 0.3333, 0.0, 0.1259], ["C", 0.1667, 0.1667, 0.1259], ["C", 0.3333, 0.5, 0.1259], ["C", 0.5, 0.8333, 0.1259], ["C", 0.5, 0.3333, 0.1259], ["C", 0.6667, 0.6667, 0.1259], ["C", 0.8333, 0.0, 0.1259], ["C", 0.6667, 0.1667, 0.1259], ["C", 0.8333, 0.5, 0.1259], ["C", 0.0, 0.8333, 0.1259], ["C", 0.0, 0.3333, 0.1259], ["Si", 0.1667, 0.6667, 0.1679], ["Si", 0.3333, 0.0, 0.1679], ["Si", 0.1667, 0.1667, 0.1679], ["Si", 0.3333, 0.5, 0.1679], ["Si", 0.5, 0.8333, 0.1679], ["Si", 0.5, 0.3333, 0.1679], ["Si", 0.6667, 0.6667, 0.1679], ["Si", 0.8333, 0.0, 0.1679], ["Si", 0.6667, 0.1667, 0.1679], ["Si", 0.8333, 0.5, 0.1679], ["Si", 0.0, 0.8333, 0.1679], ["Si", 0.0, 0.3333, 0.1679], ["C", 1.0, 0.5, 0.1817], ["C", 0.1667, 0.8333, 0.1817], ["C", 0.0, 0.0, 0.1817], ["C", 0.1667, 0.3333, 0.1817], ["C", 0.3333, 0.6667, 0.1817], ["C", 0.3333, 0.1667, 0.1817], ["C", 0.5, 0.5, 0.1817], ["C", 0.6667, 0.8333, 0.1817], ["C", 0.5, 1.0, 0.1817], ["C", 0.6667, 0.3333, 0.1817], ["C", 0.8333, 0.6667, 0.1817], ["C", 0.8333, 0.1667, 0.1817], ["Si", 1.0, 0.5, 0.2238], ["Si", 0.1667, 0.8333, 0.2238], ["Si", 0.0, 0.0, 0.2238], ["Si", 0.1667, 0.3333, 0.2238], ["Si", 0.3333, 0.6667, 0.2238], ["Si", 0.3333, 0.1667, 0.2238], ["Si", 0.5, 0.5, 0.2238], ["Si", 0.6667, 0.8333, 0.2238], ["Si", 0.5, 1.0, 0.2238], ["Si", 0.6667, 0.3333, 0.2238], ["Si", 0.8333, 0.6667, 0.2238], ["Si", 0.8333, 0.1667, 0.2238], ["C", 0.1667, 0.6667, 0.2378], ["C", 0.3333, 0.0, 0.2378], ["C", 0.1667, 0.1667, 0.2378], ["C", 0.3333, 0.5, 0.2378], ["C", 0.5, 0.8333, 0.2378], ["C", 0.5, 0.3333, 0.2378], ["C", 0.6667, 0.6667, 0.2378], ["C", 0.8333, 0.0, 0.2378], ["C", 0.6667, 0.1667, 0.2378], ["C", 0.8333, 0.5, 0.2378], ["C", 0.0, 0.8333, 0.2378], ["C", 0.0, 0.3333, 0.2378], ["H", 0.1667, 0.6667, 0.2616], ["H", 0.3333, 0.0, 0.2616], ["H", 0.1667, 0.1667, 0.2616], ["H", 0.3333, 0.5, 0.2616], ["H", 0.5, 0.8333, 0.2616], ["H", 0.5, 0.3333, 0.2616], ["H", 0.6667, 0.6667, 0.2616], ["H", 0.8333, 0.0, 0.2616], ["H", 0.6667, 0.1667, 0.2616], ["H", 0.8333, 0.5, 0.2616], ["H", 0.0, 0.8333, 0.2616], ["H", 0.0, 0.3333, 0.2616], ["O", 0.7726, 0.0666, 0.8829], ["O", 0.788, 0.8069, 0.6992], ["Ho", 0.0273, 0.3663, 0.7992], ["O", 0.1121, 0.2839, 0.901], ["Ho", 0.0205, 0.8475, 0.9378], ["O", 0.8593, 0.0761, 0.7314], ["O", 0.8221, 0.6702, 0.9622], ["O", 0.834, 0.8665, 0.8564], ["O", 0.2204, 0.8452, 0.7055], ["O", 0.5048, 0.5236, 0.7072], ["O", 0.4137, 0.2605, 0.909], ["O", 0.4711, 0.588, 0.8533], ["O", 0.9608, 0.6842, 0.907], ["O", 0.9436, 0.698, 0.8101], ["Ho", 0.7567, 0.9937, 0.6829], ["O", 0.0793, 0.9945, 0.722], ["O", 0.9934, 0.2962, 0.8466], ["O", 0.2543, 0.4278, 0.8111], ["Ho", 0.0303, 0.8601, 0.6793], ["O", 0.8604, 0.6839, 0.646], ["Ho", 0.0098, 0.3691, 0.6781], ["O", 0.35, 0.1775, 0.6465], ["O", 0.2834, 0.0118, 0.8134], ["Ho", 0.5283, 0.0981, 0.8077], ["O", 0.0026, 0.9986, 0.6477], ["O", 0.3496, 0.6619, 0.963], ["Ho", 0.5671, 0.1899, 0.6739], ["O", 0.5334, 0.8184, 0.9091], ["O", 0.1926, 0.5727, 0.6957], ["O", 0.2544, 0.2312, 0.8542], ["Ho", 0.2899, 0.0461, 0.8684], ["Ho", 0.1739, 0.641, 0.7401], ["O", 0.5295, 0.8837, 0.8221], ["O", 0.1669, 0.3411, 0.9642], ["Ta", 0.1459, 0.7903, 0.8099], ["O", 0.7727, 0.2863, 0.8035], ["Ho", 0.2654, 0.2276, 0.804], ["O", 0.1777, 0.8248, 0.7679], ["O", 0.02, 0.0249, 0.9632], ["O", 0.6431, 0.2008, 0.9129], ["Ho", 0.3039, 0.0213, 0.7385], ["Ho", 0.792, 0.4889, 0.929], ["O", 0.4713, 0.4876, 0.6438], ["Ho", 0.9858, 0.098, 0.8695], ["Ho", 0.3295, 0.7786, 0.6735], ["O", 0.0944, 0.0129, 0.9011], ["Ho", 0.7629, 0.2505, 0.7461], ["O", 0.1756, 0.8342, 0.6457], ["O", 0.3514, 0.9877, 0.9123], ["O", 0.6686, 0.3668, 0.6447], ["O", 0.0421, 0.1764, 0.7816], ["Ho", 0.9014, 0.7066, 0.8628], ["O", 0.2282, 0.5832, 0.9009], ["Ho", 0.6996, 0.0319, 0.9302], ["O", 0.7453, 0.4788, 0.8494], ["Ta", 0.4794, 0.1605, 0.9343], ["O", 0.7658, 0.2311, 0.6977], ["Ta", 0.0572, 0.1427, 0.7391], ["O", 0.1643, 0.3391, 0.6464], ["O", 0.4987, 0.9935, 0.6461], ["O", 0.6488, 0.5554, 0.903], ["O", 0.5265, 0.1792, 0.8549], ["O", 0.8499, 0.1844, 0.9621], ["O", 0.1398, 0.821, 0.8533], ["O", 0.5375, 0.862, 0.6994], ["O", 0.274, 0.2074, 0.7551], ["Ho", 0.3242, 0.327, 0.6782], ["O", 0.6625, 0.8215, 0.6454], ["O", 0.6372, 0.3176, 0.9634], ["O", 0.0011, 0.4213, 0.7534], ["O", 0.8982, 0.4044, 0.9007], ["O", 0.5028, 0.3315, 0.8016], ["Ho", 0.7767, 0.2737, 0.8645], ["O", 0.1836, 0.6355, 0.81], ["Ho", 0.4258, 0.6496, 0.8011], ["Ho", 0.5604, 0.649, 0.9347], ["O", 0.1835, 0.8287, 0.963], ["O", 0.5053, 0.0081, 0.9614], ["O", 0.0051, 0.5049, 0.6445], ["O", 0.3825, 0.6922, 0.7562], ["Ho", 0.6169, 0.8367, 0.862], ["O", 0.1323, 0.2789, 0.708], ["O", 0.581, 0.6058, 0.7731], ["O", 0.5251, 0.1074, 0.7589], ["O", 0.9815, 0.5105, 0.9632], ["Ho", 0.5053, 0.3862, 0.7462], ["O", 0.8425, 0.1673, 0.6463], ["O", 0.3385, 0.1564, 0.9652], ["O", 0.6788, 0.8471, 0.9624], ["Ho", 0.0616, 0.4174, 0.93], ["Ho", 0.6636, 0.6343, 0.6689], ["Ho", 0.7371, 0.4852, 0.7982], ["O", 0.485, 0.4784, 0.965], ["Ho", 0.5775, 0.7287, 0.7326], ["O", 0.435, 0.224, 0.7059], ["Ho", 0.3175, 0.777, 0.927], ["Ho", 0.5266, 0.4058, 0.8652], ["O", 0.722, 0.4302, 0.7509], ["Ho", 0.2243, 0.4463, 0.8631], ["Ho", 0.1996, 0.2015, 0.9333]]}, "structure_after_r2scan": {"lattice_angstrom": [[9.228, 5.328, 0.0], [-9.228, 5.328, 0.0], [0.0, 0.0, 45.0]], "sites_fractional": [["Si", 0.9981, 0.4977, 0.6097], ["Si", 0.1678, 0.837, 0.6098], ["Si", 0.0013, 0.0016, 0.6114], ["Si", 0.1614, 0.332, 0.6104], ["Si", 0.3326, 0.666, 0.6001], ["Si", 0.3351, 0.1687, 0.6105], ["Si", 0.4946, 0.4956, 0.6082], ["Si", 0.6676, 0.8316, 0.6098], ["Si", 0.4986, 0.001, 0.6102], ["Si", 0.6678, 0.3407, 0.6097], ["Si", 0.8407, 0.6699, 0.6103], ["Si", 0.8336, 0.1657, 0.6109], ["C", 0.1659, 0.6679, 0.5953], ["C", 0.3339, 0.0013, 0.5956], ["C", 0.1672, 0.1683, 0.5964], ["C", 0.3296, 0.4977, 0.5944], ["C", 0.5013, 0.8346, 0.5954], ["C", 0.4989, 0.3334, 0.5946], ["C", 0.667, 0.6643, 0.5964], ["C", 0.833, 0.999, 0.5961], ["C", 0.6665, 0.1684, 0.5967], ["C", 0.8358, 0.5031, 0.5952], ["C", 0.0023, 0.8362, 0.5955], ["C", 0.9981, 0.332, 0.5953], ["Si", 0.1657, 0.6668, 0.5523], ["Si", 0.3334, 0.0011, 0.5536], ["Si", 0.1662, 0.1664, 0.554], ["Si", 0.3321, 0.4983, 0.552], ["Si", 0.501, 0.8345, 0.5523], ["Si", 0.5, 0.333, 0.5532], ["Si", 0.6678, 0.666, 0.5537], ["Si", 0.834, 0.9999, 0.5539], ["Si", 0.6666, 0.1674, 0.5541], ["Si", 0.8333, 0.5001, 0.5535], ["Si", 0.0004, 0.8344, 0.5536], ["Si", 0.9988, 0.332, 0.5536], ["C", 0.1667, 0.5, 0.5392], ["C", 0.3333, 0.8333, 0.5392], ["C", 0.1667, 1.0, 0.5392], ["C", 0.3333, 0.3333, 0.5392], ["C", 0.5, 0.6667, 0.5392], ["C", 0.5, 0.1667, 0.5392], ["C", 0.6667, 0.5, 0.5392], ["C", 0.8333, 0.8333, 0.5392], ["C", 0.6667, 1.0, 0.5392], ["C", 0.8333, 0.3333, 0.5392], ["C", 0.0, 0.6667, 0.5392], ["C", 0.0, 0.1667, 0.5392], ["Si", 0.1667, 0.5, 0.4971], ["Si", 0.3333, 0.8333, 0.4971], ["Si", 0.1667, 1.0, 0.4971], ["Si", 0.3333, 0.3333, 0.4971], ["Si", 0.5, 0.6667, 0.4971], ["Si", 0.5, 0.1667, 0.4971], ["Si", 0.6667, 0.5, 0.4971], ["Si", 0.8333, 0.8333, 0.4971], ["Si", 0.6667, 1.0, 0.4971], ["Si", 0.8333, 0.3333, 0.4971], ["Si", 0.0, 0.6667, 0.4971], ["Si", 0.0, 0.1667, 0.4971], ["C", 0.1667, 0.6667, 0.4831], ["C", 0.3333, 0.0, 0.4831], ["C", 0.1667, 0.1667, 0.4831], ["C", 0.3333, 0.5, 0.4831], ["C", 0.5, 0.8333, 0.4831], ["C", 0.5, 0.3333, 0.4831], ["C", 0.6667, 0.6667, 0.4831], ["C", 0.8333, 0.0, 0.4831], ["C", 0.6667, 0.1667, 0.4831], ["C", 0.8333, 0.5, 0.4831], ["C", 0.0, 0.8333, 0.4831], ["C", 0.0, 0.3333, 0.4831], ["Si", 0.1667, 0.6667, 0.4411], ["Si", 0.3333, 0.0, 0.4411], ["Si", 0.1667, 0.1667, 0.4411], ["Si", 0.3333, 0.5, 0.4411], ["Si", 0.5, 0.8333, 0.4411], ["Si", 0.5, 0.3333, 0.4411], ["Si", 0.6667, 0.6667, 0.4411], ["Si", 0.8333, 0.0, 0.4411], ["Si", 0.6667, 0.1667, 0.4411], ["Si", 0.8333, 0.5, 0.4411], ["Si", 0.0, 0.8333, 0.4411], ["Si", 0.0, 0.3333, 0.4411], ["C", 1.0, 0.5, 0.4273], ["C", 0.1667, 0.8333, 0.4273], ["C", 0.0, 0.0, 0.4273], ["C", 0.1667, 0.3333, 0.4273], ["C", 0.3333, 0.6667, 0.4273], ["C", 0.3333, 0.1667, 0.4273], ["C", 0.5, 0.5, 0.4273], ["C", 0.6667, 0.8333, 0.4273], ["C", 0.5, 1.0, 0.4273], ["C", 0.6667, 0.3333, 0.4273], ["C", 0.8333, 0.6667, 0.4273], ["C", 0.8333, 0.1667, 0.4273], ["Si", 1.0, 0.5, 0.3852], ["Si", 0.1667, 0.8333, 0.3852], ["Si", 0.0, 0.0, 0.3852], ["Si", 0.1667, 0.3333, 0.3852], ["Si", 0.3333, 0.6667, 0.3852], ["Si", 0.3333, 0.1667, 0.3852], ["Si", 0.5, 0.5, 0.3852], ["Si", 0.6667, 0.8333, 0.3852], ["Si", 0.5, 1.0, 0.3852], ["Si", 0.6667, 0.3333, 0.3852], ["Si", 0.8333, 0.6667, 0.3852], ["Si", 0.8333, 0.1667, 0.3852], ["C", 0.1667, 0.6667, 0.3712], ["C", 0.3333, 0.0, 0.3712], ["C", 0.1667, 0.1667, 0.3712], ["C", 0.3333, 0.5, 0.3712], ["C", 0.5, 0.8333, 0.3712], ["C", 0.5, 0.3333, 0.3712], ["C", 0.6667, 0.6667, 0.3712], ["C", 0.8333, 0.0, 0.3712], ["C", 0.6667, 0.1667, 0.3712], ["C", 0.8333, 0.5, 0.3712], ["C", 0.0, 0.8333, 0.3712], ["C", 0.0, 0.3333, 0.3712], ["H", 0.1667, 0.6667, 0.3474], ["H", 0.3333, 0.0, 0.3474], ["H", 0.1667, 0.1667, 0.3474], ["H", 0.3333, 0.5, 0.3474], ["H", 0.5, 0.8333, 0.3474], ["H", 0.5, 0.3333, 0.3474], ["H", 0.6667, 0.6667, 0.3474], ["H", 0.8333, 0.0, 0.3474], ["H", 0.6667, 0.1667, 0.3474], ["H", 0.8333, 0.5, 0.3474], ["H", 0.0, 0.8333, 0.3474], ["H", 0.0, 0.3333, 0.3474], ["Si", 0.9953, 0.5012, 0.9991], ["Si", 0.1703, 0.8295, 0.9996], ["Si", 0.0027, 0.0041, 0.9994], ["Si", 0.1667, 0.3357, 0.0001], ["Si", 0.336, 0.6634, 0.9994], ["Si", 0.3324, 0.1637, 0.002], ["Si", 0.495, 0.4935, 0.0006], ["Si", 0.6695, 0.8358, 0.9992], ["Si", 0.5006, 0.999, 0.9994], ["Si", 0.6591, 0.3281, 0.9996], ["Si", 0.8283, 0.6655, 0.999], ["Si", 0.8373, 0.1705, 0.9982], ["C", 0.1672, 0.6635, 0.0133], ["C", 0.334, 0.9973, 0.014], ["C", 0.1674, 0.1681, 0.0141], ["C", 0.3326, 0.4987, 0.0146], ["C", 0.5012, 0.8337, 0.0131], ["C", 0.4977, 0.33, 0.015], ["C", 0.664, 0.6661, 0.0133], ["C", 0.8353, 0.0022, 0.013], ["C", 0.6673, 0.1656, 0.0129], ["C", 0.8275, 0.4981, 0.013], ["C", 0.0008, 0.8327, 0.0122], ["C", 0.9996, 0.3359, 0.0134], ["Si", 0.1668, 0.6656, 0.0555], ["Si", 0.3336, 0.9991, 0.056], ["Si", 0.1667, 0.1671, 0.056], ["Si", 0.3329, 0.4998, 0.056], ["Si", 0.5002, 0.8335, 0.0555], ["Si", 0.4997, 0.3328, 0.0563], ["Si", 0.6662, 0.6667, 0.0555], ["Si", 0.8336, 0.0005, 0.0554], ["Si", 0.6669, 0.1664, 0.0554], ["Si", 0.8318, 0.4994, 0.0554], ["Si", 1.0, 0.833, 0.0552], ["Si", 0.9998, 0.3339, 0.0555], ["C", 0.1667, 0.5, 0.0698], ["C", 0.3333, 0.8333, 0.0698], ["C", 0.1667, 1.0, 0.0698], ["C", 0.3333, 0.3333, 0.0698], ["C", 0.5, 0.6667, 0.0698], ["C", 0.5, 0.1667, 0.0698], ["C", 0.6667, 0.5, 0.0698], ["C", 0.8333, 0.8333, 0.0698], ["C", 0.6667, 1.0, 0.0698], ["C", 0.8333, 0.3333, 0.0698], ["C", 0.0, 0.6667, 0.0698], ["C", 0.0, 0.1667, 0.0698], ["Si", 0.1667, 0.5, 0.1119], ["Si", 0.3333, 0.8333, 0.1119], ["Si", 0.1667, 1.0, 0.1119], ["Si", 0.3333, 0.3333, 0.1119], ["Si", 0.5, 0.6667, 0.1119], ["Si", 0.5, 0.1667, 0.1119], ["Si", 0.6667, 0.5, 0.1119], ["Si", 0.8333, 0.8333, 0.1119], ["Si", 0.6667, 1.0, 0.1119], ["Si", 0.8333, 0.3333, 0.1119], ["Si", 0.0, 0.6667, 0.1119], ["Si", 0.0, 0.1667, 0.1119], ["C", 0.1667, 0.6667, 0.1259], ["C", 0.3333, 0.0, 0.1259], ["C", 0.1667, 0.1667, 0.1259], ["C", 0.3333, 0.5, 0.1259], ["C", 0.5, 0.8333, 0.1259], ["C", 0.5, 0.3333, 0.1259], ["C", 0.6667, 0.6667, 0.1259], ["C", 0.8333, 0.0, 0.1259], ["C", 0.6667, 0.1667, 0.1259], ["C", 0.8333, 0.5, 0.1259], ["C", 0.0, 0.8333, 0.1259], ["C", 0.0, 0.3333, 0.1259], ["Si", 0.1667, 0.6667, 0.1679], ["Si", 0.3333, 0.0, 0.1679], ["Si", 0.1667, 0.1667, 0.1679], ["Si", 0.3333, 0.5, 0.1679], ["Si", 0.5, 0.8333, 0.1679], ["Si", 0.5, 0.3333, 0.1679], ["Si", 0.6667, 0.6667, 0.1679], ["Si", 0.8333, 0.0, 0.1679], ["Si", 0.6667, 0.1667, 0.1679], ["Si", 0.8333, 0.5, 0.1679], ["Si", 0.0, 0.8333, 0.1679], ["Si", 0.0, 0.3333, 0.1679], ["C", 1.0, 0.5, 0.1817], ["C", 0.1667, 0.8333, 0.1817], ["C", 0.0, 0.0, 0.1817], ["C", 0.1667, 0.3333, 0.1817], ["C", 0.3333, 0.6667, 0.1817], ["C", 0.3333, 0.1667, 0.1817], ["C", 0.5, 0.5, 0.1817], ["C", 0.6667, 0.8333, 0.1817], ["C", 0.5, 1.0, 0.1817], ["C", 0.6667, 0.3333, 0.1817], ["C", 0.8333, 0.6667, 0.1817], ["C", 0.8333, 0.1667, 0.1817], ["Si", 1.0, 0.5, 0.2238], ["Si", 0.1667, 0.8333, 0.2238], ["Si", 0.0, 0.0, 0.2238], ["Si", 0.1667, 0.3333, 0.2238], ["Si", 0.3333, 0.6667, 0.2238], ["Si", 0.3333, 0.1667, 0.2238], ["Si", 0.5, 0.5, 0.2238], ["Si", 0.6667, 0.8333, 0.2238], ["Si", 0.5, 1.0, 0.2238], ["Si", 0.6667, 0.3333, 0.2238], ["Si", 0.8333, 0.6667, 0.2238], ["Si", 0.8333, 0.1667, 0.2238], ["C", 0.1667, 0.6667, 0.2378], ["C", 0.3333, 0.0, 0.2378], ["C", 0.1667, 0.1667, 0.2378], ["C", 0.3333, 0.5, 0.2378], ["C", 0.5, 0.8333, 0.2378], ["C", 0.5, 0.3333, 0.2378], ["C", 0.6667, 0.6667, 0.2378], ["C", 0.8333, 0.0, 0.2378], ["C", 0.6667, 0.1667, 0.2378], ["C", 0.8333, 0.5, 0.2378], ["C", 0.0, 0.8333, 0.2378], ["C", 0.0, 0.3333, 0.2378], ["H", 0.1667, 0.6667, 0.2616], ["H", 0.3333, 0.0, 0.2616], ["H", 0.1667, 0.1667, 0.2616], ["H", 0.3333, 0.5, 0.2616], ["H", 0.5, 0.8333, 0.2616], ["H", 0.5, 0.3333, 0.2616], ["H", 0.6667, 0.6667, 0.2616], ["H", 0.8333, 0.0, 0.2616], ["H", 0.6667, 0.1667, 0.2616], ["H", 0.8333, 0.5, 0.2616], ["H", 0.0, 0.8333, 0.2616], ["H", 0.0, 0.3333, 0.2616], ["O", 0.7619, 0.0507, 0.8837], ["O", 0.7599, 0.8052, 0.7011], ["Ho", 0.0133, 0.3483, 0.8], ["O", 0.0989, 0.2686, 0.9013], ["Ho", 0.0198, 0.8404, 0.9379], ["O", 0.8562, 0.0839, 0.7299], ["O", 0.8216, 0.6682, 0.962], ["O", 0.8191, 0.8485, 0.8586], ["O", 0.2062, 0.8444, 0.7062], ["O", 0.4916, 0.5157, 0.7065], ["O", 0.4057, 0.2512, 0.9088], ["O", 0.4587, 0.5726, 0.8547], ["O", 0.9589, 0.6753, 0.9073], ["O", 0.9249, 0.6782, 0.8111], ["Ho", 0.7329, 0.9897, 0.6839], ["O", 0.0677, 0.9919, 0.7213], ["O", 0.9791, 0.2801, 0.8473], ["O", 0.2393, 0.417, 0.8121], ["Ho", 0.0243, 0.861, 0.6787], ["O", 0.8535, 0.6838, 0.647], ["Ho", 0.0022, 0.3596, 0.6779], ["O", 0.348, 0.1765, 0.6467], ["O", 0.2729, 0.0032, 0.8134], ["Ho", 0.5142, 0.0752, 0.809], ["O", 0.0051, 0.9992, 0.6476], ["O", 0.3503, 0.6603, 0.9631], ["Ho", 0.551, 0.1832, 0.6741], ["O", 0.5225, 0.8083, 0.9093], ["O", 0.1728, 0.5697, 0.6968], ["O", 0.2461, 0.2222, 0.8546], ["Ho", 0.2796, 0.0378, 0.8691], ["Ho", 0.1484, 0.6305, 0.7414], ["O", 0.5143, 0.8675, 0.8232], ["O", 0.1642, 0.3358, 0.9638], ["Ta", 0.1279, 0.7794, 0.8102], ["O", 0.756, 0.2641, 0.8041], ["Ho", 0.2591, 0.2206, 0.8048], ["O", 0.1564, 0.8171, 0.768], ["O", 0.0178, 0.0178, 0.963], ["O", 0.6303, 0.1826, 0.9122], ["Ho", 0.2942, 0.0175, 0.7401], ["Ho", 0.7882, 0.4852, 0.93], ["O", 0.4683, 0.4876, 0.6441], ["Ho", 0.9723, 0.0824, 0.8704], ["Ho", 0.3074, 0.7758, 0.6757], ["O", 0.0848, 0.0043, 0.9015], ["Ho", 0.7463, 0.2383, 0.7461], ["O", 0.1692, 0.8324, 0.6459], ["O", 0.3374, 0.9755, 0.9128], ["O", 0.6646, 0.3586, 0.6455], ["O", 0.034, 0.1692, 0.7813], ["Ho", 0.8868, 0.6898, 0.8641], ["O", 0.2178, 0.5663, 0.9018], ["Ho", 0.6904, 0.0223, 0.931], ["O", 0.7346, 0.4604, 0.8508], ["Ta", 0.4708, 0.1492, 0.9344], ["O", 0.7463, 0.2194, 0.6979], ["Ta", 0.051, 0.1423, 0.7386], ["O", 0.1629, 0.3407, 0.6467], ["O", 0.4928, 0.9882, 0.6466], ["O", 0.6475, 0.5509, 0.903], ["O", 0.5132, 0.1643, 0.8546], ["O", 0.8448, 0.1786, 0.9618], ["O", 0.1234, 0.816, 0.8532], ["O", 0.5138, 0.8586, 0.7], ["O", 0.2657, 0.2009, 0.7559], ["Ho", 0.3211, 0.3245, 0.6782], ["O", 0.6561, 0.8207, 0.6459], ["O", 0.6336, 0.3112, 0.9629], ["O", 0.9821, 0.4119, 0.7554], ["O", 0.8835, 0.3893, 0.9018], ["O", 0.4934, 0.3304, 0.8017], ["Ho", 0.7623, 0.2561, 0.8664], ["O", 0.1701, 0.6286, 0.81], ["Ho", 0.4049, 0.6382, 0.8007], ["Ho", 0.559, 0.6462, 0.9351], ["O", 0.1809, 0.8234, 0.9631], ["O", 0.5016, 0.0038, 0.9616], ["O", 0.0065, 0.5029, 0.6451], ["O", 0.3546, 0.6812, 0.7565], ["Ho", 0.603, 0.8181, 0.8629], ["O", 0.1335, 0.2828, 0.7082], ["O", 0.5459, 0.5933, 0.771], ["O", 0.5109, 0.0913, 0.7602], ["O", 0.9802, 0.5068, 0.9629], ["Ho", 0.4942, 0.3839, 0.7474], ["O", 0.8406, 0.1635, 0.647], ["O", 0.3342, 0.1527, 0.9651], ["O", 0.6757, 0.8427, 0.9623], ["Ho", 0.0482, 0.4016, 0.9303], ["Ho", 0.6569, 0.6375, 0.6695], ["Ho", 0.7284, 0.4567, 0.8003], ["O", 0.4858, 0.4778, 0.9649], ["Ho", 0.5451, 0.7126, 0.7316], ["O", 0.423, 0.2178, 0.7068], ["Ho", 0.3072, 0.7627, 0.9271], ["Ho", 0.5179, 0.3966, 0.8664], ["O", 0.705, 0.415, 0.7523], ["Ho", 0.2115, 0.428, 0.864], ["Ho", 0.1917, 0.1918, 0.9337]]}, "definitions": "The barrier for holes is the channel's valence edge less the insulator's, and that for electrons is the insulator's conduction edge less the channel's. By our own rule, the glass's valence edge passes over one filled level for every 20 anions, which in oxides usually puts it 0.2 to 0.7 eV under the highest, and with nitrogen can put it further. Its conduction edge passes over up to as many empty levels that are spread over fewer than ten atoms.", "notes_on_the_results": {"caveats": ["Half or more of this design's stacks partly crystallised, so its mean barriers aren't those of a wholly amorphous insulator."]}, "run_times": ["r²SCAN and HSE06 on the channel's crystal in our DFT code (8 atoms): 8 s on 16 vCPUs (Intel Xeon).", "melt, quench and vibrations of the glass with PET-MAD, 6 runs (99 atoms): 1,406 to 3,308 s each on 4 vCPUs (AMD EPYC).", "r²SCAN relaxation of the glass in our DFT code, 6 runs (99 atoms): 141 to 922 s each on 16 vCPUs (Intel Xeon).", "levels of the glass in our DFT code, once with HSE06 and twice with dielectric-dependent PBE0, 6 runs (99 atoms): 280 to 731 s each on 16 vCPUs (Intel Xeon).", "melt and quench of the insulator on the channel with PET-MAD, 10 runs (268 atoms): 1,017 to 1,616 s each on 16 vCPUs (AMD EPYC).", "r²SCAN relaxation of the stack in our DFT code, 10 runs (364 atoms): 247 to 545 s each on 16 vCPUs (Intel Xeon)."]}